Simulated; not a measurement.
{"formula": "Mg3SeS2", "space_group": "Immm", "property": "surface energy and band edges", "of": {"face": "(0 0 1)", "termination": "half a plane of MgSe, with S at 1.87 Å beneath it as cut"}, "method": {"name": "r²SCAN on a slab, with HSE06 for the band edges that are marked so", "program": "dft", "known_error": "In our tests on ten faces, ionisation energies were on average 0.4 eV off in HSE06 and 0.8 in r²SCAN, and up to 1.1 and 1.7 too low (MgO), and seven faces' affinities 0.3 and 0.4 eV off on average, and up to 0.9 and 1.2; the surface energy is untested."}, "notes": ["The cut leaves half of one plane on each side, and a face that ends in a whole plane can have very different values.", "The cut breaks 10.1 Mg–S (2.65 Å) and 10.1 Mg–Se (2.71 Å) bonds per nm², for the two new faces together.", "The slab is bare and stoichiometric. A learned potential (PET-OMat) chose its cut and starting positions, from which r²SCAN relaxed it, with its middle held. A reconstruction may have been missed.", "The remaining notes are on the crystal's structure and ground state.", "The gap in r²SCAN is typically 20 to 30% too narrow, by our tests."], "values": {"surface_energy_J_per_m2": 0.62, "ionisation_energy_eV": 5.61, "electron_affinity_eV": 2.64, "ionisation_energy_hse06_eV": 5.88, "electron_affinity_hse06_eV": 2.66, "gap_at_face_eV": 2.97, "tensile_surface_stress_averaged_over_directions_N_per_m": 0.7, "outer_atoms_move_out_from_slab_middle_A": {"Mg": -0.36, "Se": 0.05}}, "structure": {"cell": {"a": 3.74, "b": 5.302, "c": 11.236}, "sites": [["Mg", "2a", 0, 0, 0], ["Mg", "4i", 0, 0, 0.3254], ["Se", "2d", 0.5, 0, 0.5], ["S", "4j", 0.5, 0, 0.1665]], "relaxed_in": "r²SCAN", "starting_structure": "a calculated one from the Alexandria database", "slab": {"atoms": 48, "thickness_A": 22.5, "surface_cell": {"a": 5.3, "b": 7.48, "gamma": 90.0}}}, "ground_state": {"method": "r²SCAN", "program": "dft", "energy_above_hull_meV_per_atom": 15, "magnetic_order": "none"}, "run_times": {"this_property": ["The learned potential PET-OMat, first guess at the structure, which DFT may not use (6 atoms): 10 s on 4 vCPUs (AMD EPYC).", "The learned potential PET-OMat, screening and relaxations of candidate slabs, 3 runs (at most 128 atoms): from 34 s (1 face) to 4.0 min (14 faces) on 16 vCPUs (AMD EPYC), summing to 5.3 min.", "r²SCAN relaxation in a fixed cell, 6 runs (cell with vacuum): from 14 s (42 atoms, 10 k-points, 2 steps) to 30 s (48 atoms, 12 k-points, 3 steps) on 16 vCPUs (AMD EPYC), summing to 1.9 min.", "r²SCAN single point, 4 runs (cell with vacuum): from 9 s (30 atoms, 16 k-points) to 17 s (48 atoms, 12 k-points) on 16 vCPUs (AMD EPYC), summing to 56 s.", "r²SCAN single point, 8 runs: from 8 s (6 atoms, 120 k-points) to 60 s (42 atoms, 12 k-points, cell with vacuum) on 4 vCPUs (AMD EPYC), summing to 3.5 min.", "r²SCAN single point with band energies, 3 runs (cell with vacuum): from 33 s (42 atoms, 16 k-points, bands at 26 k-points) to 35 s (42 atoms, 12 k-points, bands at 21 k-points) on 16 vCPUs (AMD EPYC), summing to 1.7 min.", "r²SCAN single point with band energies (6 atoms, 72 k-points, bands at 1 k-point): 7 s on 4 vCPUs (AMD EPYC).", "HSE06 single point with band energies (6 atoms, 72 k-points, bands at 1 k-point): 14 s on 16 vCPUs (AMD EPYC).", "HSE06 single point, 3 runs (cell with vacuum): from 5.2 min (30 atoms, 9 k-points) to 6.2 min (36 atoms, 6 k-points) on 16 vCPUs (AMD EPYC), summing to 17 min.", "Together these used 7.5 vCPU-hours.", "These runs were for 3 cuts of its faces together."]}}